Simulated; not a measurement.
{"formula": "Ge3Si13", "space_group": "P1", "property": "second-order optical susceptibility", "method": {"name": "r²SCAN perturbation theory to third order, for the electrons at low frequency with the ions held", "program": "The DFT code, with our own scripts for the figures over directions", "known_error": "In our tests on CdTe, ZnGeP₂, GaAs and ZnO, whose gaps in r²SCAN are under 1.5 eV, the largest entries were 1.2, 1.2, 1.35 and 3.2 times those measured with infrared light (ZnO's by Zu et al., arXiv:2304.14532), and a smaller entry was far rougher."}, "notes": ["The response has local fields but no excitons, and keeps r²SCAN's own gap, which is about 0.9 eV on its k-mesh, though a mesh can miss the band edges.", "d is half of χ⁽²⁾, in Voigt's notation with x along a and y in the plane of a and b. Symmetry, and Kleinman's at low frequency, gives the entries that aren't listed, and all change sign in the inverted crystal.", "A powder's d is Kurtz and Perry's root mean square over orientations, which ignores phase matching. The largest d is a size, without its sign.", "A direction in square brackets is a lattice vector's."], "structure": {"cell": {"a": 6.714, "b": 10.254, "c": 10.255, "alpha": 81.78, "beta": 70.9, "gamma": 83.74}, "sites": [["Ge", "1a", 0, 0, 0], ["Ge", "1a", 0.0008, 0.3736, 0.8759], ["Ge", "1a", 0.3724, 0.6059, 0.046], ["Ge", "1a", 0.5001, 0.8155, 0.062], ["Ge", "1a", 0.8728, 0.6735, 0.3581], ["Ge", "1a", 0.8739, 0.5506, 0.7305], ["Si", "1a", 0.0004, 0.2499, 0.2506], ["Si", "1a", -0.0003, 0.8787, 0.3754], ["Si", "1a", 0.0002, 0.755, 0.7478], ["Si", "1a", 0.0025, 0.498, 0.4966], ["Si", "1a", 0.3723, 0.8614, 0.2995], ["Si", "1a", 0.3725, 0.7369, 0.6708], ["Si", "1a", 0.3736, 0.1109, 0.5464], ["Si", "1a", 0.3746, 0.2329, 0.1717], ["Si", "1a", 0.3747, 0.4839, 0.4215], ["Si", "1a", 0.378, 0.9884, 0.9176], ["Si", "1a", 0.3794, 0.3597, 0.7941], ["Si", "1a", 0.4931, 0.6882, 0.4384], ["Si", "1a", 0.4962, 0.5636, 0.8082], ["Si", "1a", 0.499, 0.0631, 0.3134], ["Si", "1a", 0.5004, 0.1896, 0.9363], ["Si", "1a", 0.5008, 0.3127, 0.5613], ["Si", "1a", 0.5001, 0.4338, 0.1894], ["Si", "1a", 0.5002, 0.9393, 0.6854], ["Si", "1a", 0.8718, 0.1713, 0.857], ["Si", "1a", 0.8725, 0.0487, 0.2369], ["Si", "1a", 0.8722, 0.4203, 0.1126], ["Si", "1a", 0.8748, 0.2968, 0.4835], ["Si", "1a", 0.8739, 0.9249, 0.6084], ["Si", "1a", 0.8776, 0.7947, 0.982], ["Si", "1a", 0.9948, 0.6234, 0.1228], ["Si", "1a", 0.9994, 0.1264, 0.6239]], "relaxed_in": "r²SCAN", "starting_structure": "a calculated one from the Open Quantum Materials Database"}, "values": {"powder_d_pm_per_V": 0.4, "largest_d_with_pump_and_harmonic_polarised_alike_pm_per_V": 0.58, "light_polarised_for_that_d": "along [012]", "d_pm_per_V": {"d33": -0.51, "d22": -0.48, "d16": -0.24, "d31": -0.1, "d23": -0.09, "d14": -0.08, "d32": -0.07, "d12": 0.06, "d13": -0.02, "d11": -0.02}, "refractive_indices_for_light_polarised": {"at θ = 52° from z and φ = 159° from x": 3.493, "at θ = 41° from z and φ = 5° from x": 3.494, "at θ = 77° from z and φ = −101° from x": 3.496}, "miller_ratio_pm_per_V": 0.0}, "ground_state": {"method": "r²SCAN", "program": "dft", "energy_above_hull_meV_per_atom": 5, "magnetic_order": "none"}, "notes_on_the_results": {"notes": ["Miller's ratio is the powder's d over the cube of the mean linear susceptibility. The run bounds its own numerical error at 0.01 pm/V in an entry of d.", "The remaining notes are on the crystal's structure and ground state.", "At its size, the gap in r²SCAN is typically 20 to 40% too narrow, by our tests, and can be under half the real one."]}, "run_times": {"this_property": ["r²SCAN DFPT Raman tensors and χ⁽²⁾ with their ground state (32 atoms, 36 k-points, 96-point k-mesh for the density and further k-points of its own for the field's response): 69 min on 16 vCPUs (Intel Xeon)."]}}